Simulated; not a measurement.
{"formula": "K2S2O6", "space_group": "P321", "property": "infrared spectrum", "method": {"name": "r²SCAN, from the harmonic vibrations at Γ and the Born charges", "program": "dft", "known_error": "In our tests of r²SCAN on 200 measured infrared and Raman lines of 41 crystals, half of the frequencies were within 1.6% and nine in ten within 7%, soft ones worst, but no intensity was compared with a measurement."}, "notes": ["By symmetry, the optical modes are 14A1, seen in Raman spectra alone; 15A2, seen in infrared spectra alone; and 29E, seen in both Raman and infrared spectra.", "Only a few kinds of bond are examined in naming a mode's motion, so it may also stretch others.", "The lines are at their harmonic, transverse frequencies, and a negative one is imaginary. Stability away from Γ wasn't calculated. Intensities are areas, averaged over directions and for a mole of the formula as it's written. A relative one has the largest as 100, and is null where symmetry forbids the line. Brackets give the direction of the field that is absorbed. Only the main shares of the kinetic energy are given.", "The remaining notes are on the crystal's structure and ground state.", "The gap in r²SCAN is typically 20 to 30% too narrow, by our tests."], "caution": "Some of these results are doubtful; see the notes after them.", "values": {"infrared_active_lines": 44, "strongest_line_cm-1": 1234, "its_intensity_km_per_mol": 1496, "total_intensity_km_per_mol": 3502, "highest_polar_longitudinal_frequency_cm-1": 1286, "lines": [{"frequency_cm-1": -27, "symmetry": "A2 (∥ c)", "relative_intensity": 0, "raman_active": false, "kinetic_energy": "O 66%, K 25%"}, {"frequency_cm-1": 30, "symmetry": "A1", "relative_intensity": null, "raman_active": true, "kinetic_energy": "O 79%", "motion": "turns SO₃ groups"}, {"frequency_cm-1": 47, "symmetry": "A2 (∥ c)", "relative_intensity": 0, "raman_active": false, "kinetic_energy": "O 76%, S 16%"}, {"frequency_cm-1": 62, "symmetry": "E (⊥ c)", "relative_intensity": 0, "raman_active": true, "kinetic_energy": "O 54%, S 23%, K 22%", "motion": "shifts SO₃ groups"}, {"frequency_cm-1": 64, "symmetry": "A1", "relative_intensity": null, "raman_active": true, "kinetic_energy": "O 80%", "motion": "turns SO₃ groups"}, {"frequency_cm-1": 68, "symmetry": "E (⊥ c)", "relative_intensity": 0, "raman_active": true, "kinetic_energy": "O 49%, K 34%, S 17%"}, {"frequency_cm-1": 79, "symmetry": "E (⊥ c)", "relative_intensity": 0, "raman_active": true, "kinetic_energy": "O 68%, S 26%", "motion": "shifts SO₃ groups"}, {"frequency_cm-1": 90, "symmetry": "E (⊥ c)", "relative_intensity": 0, "raman_active": true, "kinetic_energy": "O 51%, S 26%, K 23%", "motion": "shifts SO₃ groups"}, {"frequency_cm-1": 95, "symmetry": "E (⊥ c)", "relative_intensity": 0, "raman_active": true, "kinetic_energy": "O 51%, K 29%, S 19%", "motion": "shifts SO₃ groups"}, {"frequency_cm-1": 95, "symmetry": "A1", "relative_intensity": null, "raman_active": true, "kinetic_energy": "O 68%, S 16%, K 15%"}, {"frequency_cm-1": 96, "symmetry": "A2 (∥ c)", "relative_intensity": 0, "raman_active": false, "kinetic_energy": "O 66%, K 27%", "motion": "turns SO₃ groups"}, {"frequency_cm-1": 99, "symmetry": "A2 (∥ c)", "relative_intensity": 0, "raman_active": false, "kinetic_energy": "K 52%, O 39%"}, {"frequency_cm-1": 115, "symmetry": "E (⊥ c)", "relative_intensity": 1, "raman_active": true, "kinetic_energy": "K 82%"}, {"frequency_cm-1": 119, "symmetry": "E (⊥ c)", "relative_intensity": 0, "raman_active": true, "kinetic_energy": "K 75%, O 17%"}, {"frequency_cm-1": 122, "symmetry": "A1", "relative_intensity": null, "raman_active": true, "kinetic_energy": "O 81%, K 18%", "motion": "turns SO₃ groups"}, {"frequency_cm-1": 124, "symmetry": "E (⊥ c)", "relative_intensity": 0, "raman_active": true, "kinetic_energy": "K 86%"}, {"frequency_cm-1": 126, "symmetry": "A1", "relative_intensity": null, "raman_active": true, "kinetic_energy": "K 55%, O 41%"}, {"frequency_cm-1": 127, "symmetry": "A2 (∥ c)", "relative_intensity": 0, "raman_active": false, "kinetic_energy": "O 60%, K 39%", "motion": "turns SO₃ groups"}, {"frequency_cm-1": 128, "symmetry": "E (⊥ c)", "relative_intensity": 3, "raman_active": true, "kinetic_energy": "K 68%, O 21%"}, {"frequency_cm-1": 140, "symmetry": "E (⊥ c)", "relative_intensity": 0, "raman_active": true, "kinetic_energy": "K 68%, O 23%"}, {"frequency_cm-1": 143, "symmetry": "A2 (∥ c)", "relative_intensity": 0, "raman_active": false, "kinetic_energy": "K 72%, O 25%"}, {"frequency_cm-1": 150, "symmetry": "A2 (∥ c)", "relative_intensity": 3, "raman_active": false, "kinetic_energy": "K 56%, O 37%"}, {"frequency_cm-1": 152, "symmetry": "E (⊥ c)", "relative_intensity": 10, "raman_active": true, "kinetic_energy": "K 68%, O 23%"}, {"frequency_cm-1": 153, "symmetry": "A2 (∥ c)", "relative_intensity": 0, "raman_active": false, "kinetic_energy": "K 87%"}, {"frequency_cm-1": 165, "symmetry": "A1", "relative_intensity": null, "raman_active": true, "kinetic_energy": "K 90%"}, {"frequency_cm-1": 214, "symmetry": "E (⊥ c)", "relative_intensity": 0, "raman_active": true, "kinetic_energy": "O 95%", "motion": "turns SO₃ groups"}, {"frequency_cm-1": 217, "symmetry": "E (⊥ c)", "relative_intensity": 0, "raman_active": true, "kinetic_energy": "O 96%", "motion": "turns SO₃ groups"}, {"frequency_cm-1": 237, "symmetry": "E (⊥ c)", "relative_intensity": 0, "raman_active": true, "kinetic_energy": "O 97%", "motion": "turns SO₃ groups"}, {"frequency_cm-1": 272, "symmetry": "A2 (∥ c)", "relative_intensity": 0, "raman_active": false, "kinetic_energy": "O 74%, S 25%", "motion": "shifts SO₃ groups"}, {"frequency_cm-1": 275, "symmetry": "A1", "relative_intensity": null, "raman_active": true, "kinetic_energy": "O 74%, S 25%", "motion": "shifts SO₃ groups"}, {"frequency_cm-1": 282, "symmetry": "A1", "relative_intensity": null, "raman_active": true, "kinetic_energy": "O 73%, S 26%", "motion": "shifts SO₃ groups"}, {"frequency_cm-1": 302, "symmetry": "E (⊥ c)", "relative_intensity": 0, "raman_active": true, "kinetic_energy": "O 87%", "motion": "turns SO₃ groups"}, {"frequency_cm-1": 313, "symmetry": "E (⊥ c)", "relative_intensity": 0, "raman_active": true, "kinetic_energy": "O 88%", "motion": "turns SO₃ groups"}, {"frequency_cm-1": 315, "symmetry": "E (⊥ c)", "relative_intensity": 0, "raman_active": true, "kinetic_energy": "O 87%", "motion": "turns SO₃ groups"}, {"frequency_cm-1": 510, "symmetry": "E (⊥ c)", "relative_intensity": 7, "raman_active": true, "kinetic_energy": "O 85%", "motion": "bends SO₃ groups"}, {"frequency_cm-1": 514, "symmetry": "E (⊥ c)", "relative_intensity": 0, "raman_active": true, "kinetic_energy": "O 86%", "motion": "bends SO₃ groups"}, {"frequency_cm-1": 516, "symmetry": "E (⊥ c)", "relative_intensity": 0, "raman_active": true, "kinetic_energy": "O 87%", "motion": "bends SO₃ groups"}, {"frequency_cm-1": 539, "symmetry": "E (⊥ c)", "relative_intensity": 0, "raman_active": true, "kinetic_energy": "O 77%, S 22%", "motion": "bends SO₃ groups"}, {"frequency_cm-1": 540, "symmetry": "E (⊥ c)", "relative_intensity": 0, "raman_active": true, "kinetic_energy": "O 77%, S 23%", "motion": "bends SO₃ groups"}, {"frequency_cm-1": 540, "symmetry": "E (⊥ c)", "relative_intensity": 0, "raman_active": true, "kinetic_energy": "O 78%, S 22%", "motion": "bends SO₃ groups"}, {"frequency_cm-1": 544, "symmetry": "A2 (∥ c)", "relative_intensity": 43, "raman_active": false, "kinetic_energy": "S 54%, O 46%", "motion": "bends SO₃ groups"}, {"frequency_cm-1": 545, "symmetry": "A1", "relative_intensity": null, "raman_active": true, "kinetic_energy": "S 54%, O 46%", "motion": "bends SO₃ groups"}, {"frequency_cm-1": 551, "symmetry": "A2 (∥ c)", "relative_intensity": 0, "raman_active": false, "kinetic_energy": "S 53%, O 46%", "motion": "bends SO₃ groups"}, {"frequency_cm-1": 692, "symmetry": "A1", "relative_intensity": null, "raman_active": true, "kinetic_energy": "S 52%, O 48%", "motion": "bends SO₃ groups"}, {"frequency_cm-1": 692, "symmetry": "A2 (∥ c)", "relative_intensity": 0, "raman_active": false, "kinetic_energy": "S 53%, O 47%", "motion": "bends SO₃ groups"}, {"frequency_cm-1": 693, "symmetry": "A1", "relative_intensity": null, "raman_active": true, "kinetic_energy": "S 52%, O 48%", "motion": "bends SO₃ groups"}, {"frequency_cm-1": 986, "symmetry": "A2 (∥ c)", "relative_intensity": 27, "raman_active": false, "kinetic_energy": "O 94%", "motion": "stretches S–O symmetrically"}, {"frequency_cm-1": 986, "symmetry": "A1", "relative_intensity": null, "raman_active": true, "kinetic_energy": "O 94%", "motion": "stretches S–O symmetrically"}, {"frequency_cm-1": 990, "symmetry": "A2 (∥ c)", "relative_intensity": 0, "raman_active": false, "kinetic_energy": "O 94%", "motion": "stretches S–O symmetrically"}, {"frequency_cm-1": 1087, "symmetry": "A1", "relative_intensity": null, "raman_active": true, "kinetic_energy": "O 79%, S 21%", "motion": "stretches S–O symmetrically"}, {"frequency_cm-1": 1090, "symmetry": "A1", "relative_intensity": null, "raman_active": true, "kinetic_energy": "O 79%, S 21%", "motion": "stretches S–O symmetrically"}, {"frequency_cm-1": 1090, "symmetry": "A2 (∥ c)", "relative_intensity": 0, "raman_active": false, "kinetic_energy": "O 79%, S 21%", "motion": "stretches S–O symmetrically"}, {"frequency_cm-1": 1205, "symmetry": "E (⊥ c)", "relative_intensity": 0, "raman_active": true, "kinetic_energy": "O 56%, S 44%", "motion": "stretches S–O antisymmetrically"}, {"frequency_cm-1": 1210, "symmetry": "E (⊥ c)", "relative_intensity": 21, "raman_active": true, "kinetic_energy": "O 56%, S 44%", "motion": "stretches S–O antisymmetrically"}, {"frequency_cm-1": 1212, "symmetry": "E (⊥ c)", "relative_intensity": 9, "raman_active": true, "kinetic_energy": "O 56%, S 44%", "motion": "stretches S–O antisymmetrically"}, {"frequency_cm-1": 1234, "symmetry": "E (⊥ c)", "relative_intensity": 100, "raman_active": true, "kinetic_energy": "O 56%, S 44%", "motion": "stretches S–O antisymmetrically"}, {"frequency_cm-1": 1255, "symmetry": "E (⊥ c)", "relative_intensity": 0, "raman_active": true, "kinetic_energy": "O 56%, S 44%", "motion": "stretches S–O antisymmetrically"}, {"frequency_cm-1": 1270, "symmetry": "E (⊥ c)", "relative_intensity": 1, "raman_active": true, "kinetic_energy": "O 56%, S 44%", "motion": "stretches S–O antisymmetrically"}]}, "structure": {"cell": {"a": 9.767, "c": 6.305}, "sites": [["K", "3e", 0.2902, 0, 0], ["K", "3f", 0.616, 0, 0.5], ["S", "2c", 0, 0, 0.3261], ["S", "2d", "1/3", "2/3", 0.2378], ["S", "2d", "1/3", "2/3", 0.8942], ["O", "6g", 0.0257, 0.8702, 0.7345], ["O", "6g", 0.1672, 0.6005, 0.8382], ["O", "6g", 0.2073, 0.5088, 0.2984]], "relaxed_in": "r²SCAN", "starting_structure": "a measured one from the Crystallography Open Database"}, "ground_state": {"method": "r²SCAN", "program": "dft", "energy_above_hull_meV_per_atom": 27, "magnetic_order": "none"}, "notes_on_the_results": {"notes": ["The Born charges, as means over directions and each element's atoms, are 1.20 for K, 2.59 for S and −1.26 for O. A line's dipole needn't follow from the mean Born charges, since their principal values run from −2.05 to −0.78 for O.", "The lowest vibration at Γ, at 27i cm⁻¹, is too near zero to tell whether the crystal would distort."]}, "run_times": {"this_property": ["r²SCAN DFPT Γ-point phonons, permittivity and Born charges with their ground state (30 atoms, 36 k-points, further k-points of its own for the field's response): 84 s on 16 vCPUs (AMD EPYC)."]}}